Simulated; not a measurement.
{"formula": "HgZnP2O7", "space_group": "C2", "property": "effective masses", "method": {"name": "r²SCAN without spin–orbit coupling or phonons, as the bare bands' conductivity masses, averaged over each edge's carriers at 300 K", "program": "The DFT code and BoltzTraP2 26.3.1", "known_error": "In our tests against HSE06 with spin–orbit coupling, r²SCAN's mean masses were 8% off for the electrons of 12 semiconductors and 13% off for the holes of nine, which were mostly too light."}, "notes": ["A carrier's mass is the harmonic mean over directions.", "The distance to the next band is the least at one k-point, among the states within 0.1 eV of the edge.", "Spin–orbit coupling on its heavy atoms can change the masses markedly.", "Coordinates of k are in the reciprocal axes of the conventional cell.", "The remaining notes are on the crystal's structure and ground state.", "The gap in r²SCAN is typically 20 to 30% too narrow, by our tests."], "structure": {"cell": {"a": 6.735, "b": 8.57, "c": 4.549, "beta": 101.66}, "sites": [["Hg", "2a", 0, 0, 0], ["Zn", "2a", 0, 0.3911, 0], ["P", "4c", 0.2092, 0.7115, 0.4143], ["O", "2b", 0, 0.7682, 0.5], ["O", "4c", 0.1366, 0.2073, 0.2908], ["O", "4c", 0.1805, 0.5567, 0.2529], ["O", "4c", 0.2439, 0.3465, 0.7832]], "relaxed_in": "r²SCAN", "starting_structure": "a calculated one from the Open Quantum Materials Database"}, "values": {"electron_mass_mₑ": 0.5, "electron_masses_by_direction_mₑ": {"at 18° from [101]": 0.44, "along b": 0.48, "at 4° from [10−1]": 0.64}, "electron_density_of_states_mass_mₑ": 0.5, "effective_density_of_conduction_states_at_300_K_per_cm3": 8.8e+18, "conduction_bottom_at": "Γ", "distance_to_the_next_conduction_band_eV": 3.7, "hole_mass_mₑ": 1.5, "hole_masses_by_direction_mₑ": {"at 16° from [101]": 0.87, "along b": 1.3, "at 6° from [10−1]": 13}, "hole_density_of_states_mass_mₑ": 2.3, "effective_density_of_valence_states_at_300_K_per_cm3": 8.9e+19, "valence_top_at": "zone-boundary point k = (0, 0, 0.5)", "distance_to_the_next_valence_band_eV": 0.66}, "ground_state": {"method": "r²SCAN", "program": "dft", "energy_above_hull_meV_per_atom": 10, "magnetic_order": "none"}, "run_times": {"this_property": ["r²SCAN single point with band energies (11 atoms, 80 k-points, bands at 113 k-points): 22 s on 4 vCPUs (Intel Xeon).", "r²SCAN single point with band energies, 4 runs (11 atoms, 80 k-points): from 11 s (bands at 320 k-points) to 27 s (bands at 298 k-points) on 16 vCPUs, summing to 68 s.", "BoltzTraP2, band interpolation and Boltzmann transport (11 atoms, 2 bands, 637 irreducible k-points): 10 s on 4 vCPUs (AMD EPYC).", "Together these used 20 vCPU-minutes."]}}